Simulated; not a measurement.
{"formula": "Ti6MoRu5", "space_group": "Immm", "property": "plasma frequency and Fermi velocity", "method": {"name": "r²SCAN", "program": "The DFT code and BoltzTraP2 26.3.1", "known_error": "In our tests on 28 metals, its plasma frequencies missed the measured ones by 13% in the median and were mostly too high, most of all in the magnets Fe and FeSn, at 1.7 and 2.6 times the measured."}, "notes": ["BoltzTraP2 interpolated the bands from 1331 irreducible k-points. The sums over the Fermi surface are at 300 K, without spin–orbit coupling. The plasma frequency is Drude's, unscreened. All electrons are taken to have one mean free path λ, which isn't calculated. Correlations that make electrons heavier are left out."], "structure": {"cell": {"a": 4.355, "b": 6.15, "c": 13.068}, "sites": [["Ti", "4g", 0, 0.2494, 0], ["Ti", "8l", 0, 0.2504, 0.3334], ["Mo", "2b", 0, 0.5, 0.5], ["Ru", "2c", 0.5, 0.5, 0], ["Ru", "4i", 0, 0, 0.1689], ["Ru", "4j", 0.5, 0, 0.3334]], "relaxed_in": "r²SCAN", "starting_structure": "a calculated one from the Alexandria database"}, "values": {"plasma_frequency_eV": 4.99, "rms_fermi_velocity_1e5_m_per_s": 5.85, "resistivity_times_mean_free_path_1e-16_ohm_m2": 12.6, "lowest_plasma_frequency_eV": 4.83, "highest_plasma_frequency_eV": 5.27, "resistivity_times_mean_free_path_along_best_axis_1e-16_ohm_m2": 11.4, "resistivity_times_mean_free_path_along_worst_axis_1e-16_ohm_m2": 13.4}, "ground_state": {"method": "r²SCAN", "program": "dft", "energy_above_hull_meV_per_atom": 14, "magnetic_order": "none"}, "notes_on_the_results": {"notes": ["The plasma frequency is 5.27 eV along b, 4.86 along c and 4.83 along a, with a root mean square of 4.99. On their own k-mesh, these sums have 0.41 states per eV and atom at the Fermi level.", "The resistivity times λ is 11.4 × 10⁻¹⁶ Ω m² along b, 13.3 along a and 13.4 along c, with a harmonic mean of 12.6."]}, "run_times": {"this_property": ["r²SCAN single point with band energies, 8 runs (12 atoms, 243 k-points): from 7 s (bands at 192 k-points) to 38 s (bands at 484 k-points) on 16 vCPUs, summing to 3.0 min.", "BoltzTraP2, band interpolation and Boltzmann transport, 4 runs (12 atoms): from 9 s (8 bands, 484 irreducible k-points) to 18 s (8 bands, 1,331 irreducible k-points) on 4 vCPUs (AMD EPYC), summing to 51 s.", "Together these used 51 vCPU-minutes."]}}